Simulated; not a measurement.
{"formula": "InGeS3", "space_group": "P-31m", "property": "shifts of the vibrations at Γ with pressure", "method": {"name": "harmonic modes at Γ, from force constants by displacements in r²SCAN+rVV10, in cells with 2% less and more volume, with the shape and atoms relaxed", "program": "The DFT code, with our own scripts for the modes and their slopes", "known_error": "In our tests on 14 insulators without moments, half of 62 measured slopes, all under 10 cm⁻¹ per GPa, were met within 0.4, and nine in ten within 1.1."}, "notes": ["A Grüneisen parameter is −d ln ν/d ln V, and a slope is that times the frequency over the bulk modulus, both at zero pressure and 0 K.", "In our tests, two codes' Grüneisen parameters differed by up to 0.15 for lines above 170 cm⁻¹, and mostly by up to 0.4 for those from 90 to 150, and none under 90 was compared. For a line near 90 cm⁻¹ that pressure softens fast, they were −5.9 and −4.4.", "Polar modes are taken at their transverse frequencies.", "The remaining notes are on the crystal's structure and ground state.", "The gap in r²SCAN+rVV10 is typically 20 to 30% too narrow, by our tests."], "caution": "The crystal's structure or ground state is in some doubt; see the notes after the results.", "values": {"highest_mode_slope_cm-1_per_GPa": 3.9, "highest_mode_gruneisen_parameter": 0.26, "least_gruneisen_parameter_of_modes_from_50_cm-1": -0.3, "modes": [{"frequency_cm-1": 58, "symmetry": "A2g", "allowed_in": "neither Raman nor infrared", "gruneisen_parameter": -0.3, "slope_cm-1_per_GPa": -0.8, "kinetic_energy_and_motion": "In 85%, S 15%"}, {"frequency_cm-1": 92, "symmetry": "A2u", "allowed_in": "infrared", "gruneisen_parameter": -0.1, "slope_cm-1_per_GPa": -0.5, "kinetic_energy_and_motion": "Ge 62%, In 33%"}, {"frequency_cm-1": 105, "symmetry": "Eg", "allowed_in": "Raman", "gruneisen_parameter": 0.7, "slope_cm-1_per_GPa": 2.7, "kinetic_energy_and_motion": "In 52%, S 29%, Ge 18%"}, {"frequency_cm-1": 120, "symmetry": "Eu", "allowed_in": "infrared", "gruneisen_parameter": 0.2, "slope_cm-1_per_GPa": 1.0, "kinetic_energy_and_motion": "In 50%, Ge 30%, S 21%"}, {"frequency_cm-1": 138, "symmetry": "Eg", "allowed_in": "Raman", "gruneisen_parameter": 0.2, "slope_cm-1_per_GPa": 1.1, "kinetic_energy_and_motion": "In 36%, S 32%, Ge 32%"}, {"frequency_cm-1": 193, "symmetry": "Eg", "allowed_in": "Raman", "gruneisen_parameter": 0.8, "slope_cm-1_per_GPa": 5.8, "kinetic_energy_and_motion": "S 76%, Ge 18%; bends Ge₂S₆ groups"}, {"frequency_cm-1": 193, "symmetry": "Eu", "allowed_in": "infrared", "gruneisen_parameter": 0.74, "slope_cm-1_per_GPa": 5.4, "kinetic_energy_and_motion": "S 89%; bends Ge₂S₆ groups"}, {"frequency_cm-1": 219, "symmetry": "A2g", "allowed_in": "neither Raman nor infrared", "gruneisen_parameter": 0.53, "slope_cm-1_per_GPa": 4.3, "kinetic_energy_and_motion": "S 85%, In 15%; turns Ge₂S₆ groups"}, {"frequency_cm-1": 229, "symmetry": "A1u", "allowed_in": "neither Raman nor infrared", "gruneisen_parameter": 0.57, "slope_cm-1_per_GPa": 4.9, "kinetic_energy_and_motion": "S 100%; bends Ge₂S₆ groups"}, {"frequency_cm-1": 231, "symmetry": "Eu", "allowed_in": "infrared", "gruneisen_parameter": 0.53, "slope_cm-1_per_GPa": 4.6, "kinetic_energy_and_motion": "S 90%; bends Ge₂S₆ groups"}, {"frequency_cm-1": 248, "symmetry": "Eg", "allowed_in": "Raman", "gruneisen_parameter": 0.31, "slope_cm-1_per_GPa": 2.9, "kinetic_energy_and_motion": "S 90%; bends Ge₂S₆ groups"}, {"frequency_cm-1": 250, "symmetry": "A1g", "allowed_in": "Raman", "gruneisen_parameter": 0.73, "slope_cm-1_per_GPa": 6.9, "kinetic_energy_and_motion": "S 88%; bends Ge₂S₆ groups"}, {"frequency_cm-1": 275, "symmetry": "A2u", "allowed_in": "infrared", "gruneisen_parameter": 0.21, "slope_cm-1_per_GPa": 2.2, "kinetic_energy_and_motion": "S 70%, In 26%; stretches In–S"}, {"frequency_cm-1": 301, "symmetry": "A1g", "allowed_in": "Raman", "gruneisen_parameter": 0.31, "slope_cm-1_per_GPa": 3.5, "kinetic_energy_and_motion": "S 53%, Ge 47%; stretches Ge–Ge"}, {"frequency_cm-1": 348, "symmetry": "A2u", "allowed_in": "infrared", "gruneisen_parameter": 0.29, "slope_cm-1_per_GPa": 3.8, "kinetic_energy_and_motion": "S 90%; stretches Ge–S symmetrically"}, {"frequency_cm-1": 388, "symmetry": "Eg", "allowed_in": "Raman", "gruneisen_parameter": 0.4, "slope_cm-1_per_GPa": 5.8, "kinetic_energy_and_motion": "S 73%, Ge 27%; stretches Ge–S antisymmetrically"}, {"frequency_cm-1": 389, "symmetry": "Eu", "allowed_in": "infrared", "gruneisen_parameter": 0.32, "slope_cm-1_per_GPa": 4.6, "kinetic_energy_and_motion": "S 66%, Ge 33%; stretches Ge–S antisymmetrically"}, {"frequency_cm-1": 391, "symmetry": "A1g", "allowed_in": "Raman", "gruneisen_parameter": 0.26, "slope_cm-1_per_GPa": 3.9, "kinetic_energy_and_motion": "S 58%, Ge 42%; stretches Ge–S symmetrically"}], "bulk_modulus_GPa": 27, "percent_change_of_axes_for_1_percent_of_volume": {"a": 0.12, "c": 0.77}}, "structure": {"cell": {"a": 6.298, "c": 6.549}, "sites": [["In", "2c", "1/3", "2/3", 0], ["Ge", "2e", 0, 0, 0.1782], ["S", "6k", 0.3433, 0, 0.2581]], "relaxed_in": "r²SCAN+rVV10", "starting_structure": "a calculated one from the Alexandria database"}, "ground_state": {"method": "r²SCAN+rVV10", "program": "dft", "energy_above_hull_meV_per_atom": 6, "magnetic_order": "none"}, "notes_on_the_results": {"notes": ["A separate calculation of its harmonic spectrum, by frozen waves, found no imaginary mode at its own wavevectors.", "The remaining notes are on the crystal's structure and ground state.", "The crystal lies 6 meV per atom above another structure of this formula, one from our own calculations in space group R-3."]}, "run_times": {"this_property": ["r²SCAN+rVV10 relaxation in a fixed cell, 5 runs (10 atoms, 192 k-points): from 6 s (1 step) to 14 s (4 steps) on 16 vCPUs, summing to 53 s.", "r²SCAN+rVV10 finite-difference Γ-point phonons with their ground state, 3 runs (10 atoms, 81 k-points): 21 to 30 s each on 16 vCPUs, summing to 78 s.", "Together these used 35 vCPU-minutes."]}}